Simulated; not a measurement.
{"formula": "MnV2(PO4)3", "space_group": "C2/c", "property": "magnetic moments under pressure", "method": {"name": "r²SCAN+U (U = 1.7 eV on Mn and 1 eV on V), from cells of slightly less and more volume with the shape and atoms relaxed, at 0 K", "program": "dft", "known_error": "In our tests of r²SCAN on three strongly magnetic metals, the net moment's fall with pressure was within 12% of the measured one in two of them, but three times too small in YFe₂, and in 29 crystals whose d ln m/d ln V was 1 or more, another meta-GGA found no magnetic order in half, and typically differed by a factor of two in the rest."}, "notes": ["The remaining notes are on the crystal's structure and ground state.", "The crystal's structure is within 0.1 Å of space group R-3c.", "r²SCAN+U can choose the wrong magnetic order, or give one to a crystal that really has none.", "With a U, an order of the d orbitals can distort a crystal far more than it really does."], "caution": "Some of these results are doubtful; see the notes after them.", "structure": {"cell": {"a": 14.715, "b": 8.558, "c": 8.496, "beta": 125.02}, "sites": [["Mn", "4c", 0.25, 0.25, 0], ["V", "8f", 0.1065, 0.2492, 0.1417], ["P", "4e", 0, 0.5404, 0.25], ["P", "8f", 0.1458, 0.1052, 0.5404], ["O", "8f", 0.035, 0.154, 0.5017], ["O", "8f", 0.0617, 0.4424, 0.1909], ["O", "8f", 0.0882, 0.3522, 0.9144], ["O", "8f", 0.1571, 0.1549, 0.3802], ["O", "8f", 0.161, 0.0736, 0.0565], ["O", "8f", 0.2358, 0.1795, 0.7354]], "relaxed_in": "r²SCAN+U (U = 1.7 eV on Mn and 1 eV on V)", "starting_structure": "a calculated one from the Materials Project"}, "values": {"hydrostatic_bulk_modulus_GPa": 147}, "ground_state": {"method": "r²SCAN+U", "program": "dft", "energy_above_hull_meV_per_atom": 4, "magnetic_order": "ferrimagnetic", "kind_of_order_is_decided_in_this_method": false}, "notes_on_the_results": {"notes": ["With 2% less and more volume (steps of 0.02 in ln V), and the shape and atoms relaxed, in the same magnetic order, the pressure changes by +3.08 and −2.80 GPa, which is a bulk modulus of 147 GPa. Each 1% of volume changes a by 0.41%, b by 0.29% and c by 0.37%, and the angles too.", "The integral of the spin density's size, which is 0.46 μB per atom, changes by −0.45% when squeezed and by +0.46% when stretched, so d ln m/d ln V is 0.23. The net moment doesn't change.", "Its elastic constants didn't settle whether the structure is mechanically stable, and these results are for it with its symmetry kept.", "The remaining notes are on the crystal's structure and ground state.", "The crystal's relaxation began in space group R-3c with 36 atoms in the primitive cell, and didn't keep that symmetry.", "The magnetic order is undecided, since the lowest states are too close to rank with confidence.", "The ground state's Fermi level lies about 0.6 eV above a gap of about 0.4 eV, with 4 electrons between them for every 36 atoms, and about 0.2 eV below a gap of about 0.5 eV, with 2 holes between them for every 36 atoms.", "The crystal comes out as a metal with its U, which suits insulators: a U favours moments, and an order of charges or orbitals that would open a gap can be missed."]}, "run_times": {"this_property": ["r²SCAN+U relaxation in a fixed cell, 7 runs (36 atoms, 192 k-points, spin-polarised): from 83 s (1 step) to 3.8 min (6 steps) on 16 vCPUs (AMD EPYC), summing to 19 min."]}}